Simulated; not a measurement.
{"formula": "Mg2VWO6", "space_group": "P1", "property": "piezoelectric response", "method": {"name": "r²SCAN+U (U = 1 eV on V and 3 eV on W), from the Berry phases and stresses of strained cells, the Born charges and the vibrations at Γ, at 0 K, with those charges from Berry phases, and with the electronic permittivity in HSE06, in its magnetic order", "program": "dft", "known_error": "In our tests of r²SCAN on three crystals like wurtzite, d₃₃ was 2 to 20% from the measured one, and a soft crystal's coefficients, or those whose electrons' and atoms' parts largely cancel, can be much further off; none of those tests was on a magnet."}, "notes": ["Perturbation theory here doesn't take r²SCAN with spin, so the electronic permittivity, on which k² and g rest in part, is HSE06's. In our tests HSE06's electronic permittivity was 5% below the measured one in MnO, and 7 to 25% below PBEsol+U's in four oxides.", "The coefficients are the independent ones of one domain, in Voigt's notation, with x along a and y in the plane of a and b. e is for a held strain, and d for a free crystal. Both change sign in the inverted crystal.", "The values leave out spin–orbit coupling.", "The remaining notes are on the crystal's structure and ground state.", "The gap in r²SCAN+U may be too narrow, but a U on Mo or W can also open a gap in a crystal that is really a metal.", "The magnetic orders were compared without spin–orbit coupling, which is strong on W, and can change which is lowest.", "r²SCAN+U can choose the wrong magnetic order, or give one to a crystal that really has none."], "caution": "The crystal's structure or ground state is in some doubt; see the notes after the results.", "values": {"largest_longitudinal_e_C_per_m2": 0.83, "largest_longitudinal_d_pC_per_N": 3.9, "largest_shear_d_pC_per_N": 6.3, "size_of_hydrostatic_d_pC_per_N": 0.9, "largest_longitudinal_g_mV_m_per_N": 21.1, "largest_thickness_coupling_k2_percent": 1.2, "largest_shear_thickness_coupling_k2_percent": 2.3, "largest_clamped_film_e31f_C_per_m2": 1.05, "largest_harvesting_figure_GPa": 6.0, "e_C_per_m2": {"e11": -0.11, "e12": -0.19, "e13": 0.07, "e14": -0.3, "e15": -0.2, "e16": 0.1, "e21": 0.2, "e22": -0.42, "e23": -0.21, "e24": -0.34, "e25": -0.11, "e26": 0.08, "e31": 0.51, "e32": 0.17, "e33": -0.45, "e34": -0.31, "e35": -0.25, "e36": 0.16}, "d_pC_per_N": {"d11": -0.3, "d12": -0.9, "d13": 0.8, "d14": -2.9, "d15": -2.2, "d16": 0.9, "d21": 1.5, "d22": -1.9, "d23": -0.4, "d24": -3.1, "d25": -1.4, "d26": 0.6, "d31": 2.2, "d32": 0.7, "d33": -2.7, "d34": -2.7, "d35": -2.6, "d36": 1.2}}, "structure": {"cell": {"a": 5.094, "b": 5.126, "c": 5.463, "alpha": 62.51, "beta": 62.38, "gamma": 60.82}, "sites": [["Mg", "1a", 0, 0, 0], ["Mg", "1a", 0.4942, 0.5106, 0.5013], ["V", "1a", 0.7064, 0.7073, 0.8776], ["W", "1a", 0.205, 0.2076, 0.3819], ["O", "1a", 0.0894, 0.8222, 0.6691], ["O", "1a", 0.3187, 0.5929, 0.1675], ["O", "1a", 0.4147, 0.1024, 0.6558], ["O", "1a", 0.5873, 0.9261, 0.171], ["O", "1a", 0.816, 0.4286, 0.6691], ["O", "1a", 0.9432, 0.3134, 0.1715]], "relaxed_in": "r²SCAN+U (U = 1 eV on V and 3 eV on W)", "starting_structure": "a calculated one from the Materials Project"}, "ground_state": {"method": "r²SCAN+U", "program": "dft", "energy_above_hull_meV_per_atom": 63, "magnetic_order": "ferromagnetic"}, "notes_on_the_results": {"notes": ["Elastic constants, with the atoms free and no field: C₁₁ = 322, C₁₂ = 140, C₁₃ = 118, C₂₂ = 305, C₂₃ = 133, C₃₃ = 295, C₄₄ = 107, C₅₅ = 97.7 and C₆₆ = 102 GPa, among others.", "The longitudinal e is largest in size along (x, y, z) = (0.17, 0.60, 0.78), at −0.83 C/m². Of that, −0.27 comes from the electrons with the atoms held, and −0.56 from the atoms' shifts.", "A plate's most nearly longitudinal thickness vibration has a coupling k² of up to 1.2%, with the plate's normal along (x, y, z) = (0.18, 0.57, 0.80). Along it, the static permittivity with the cell held is 20.5, and the stiffness against stretching is 326 GPa. A shear thickness vibration's k² is up to 2.3%, with the normal along (x, y, z) = (0.62, 0.72, 0.31). Its motion is along (x, y, z) = (−0.53, 0.12, 0.84), with an e of 0.67 C/m² in size and a stiffness at zero field of 106 GPa. The static permittivity along that normal is 20.5.", "In a film that its substrate holds in the plane, the transverse coefficient e₃₁,f, which is the charge on its faces for a stretch in the plane, is up to 1.05 C/m² in size, with the film's normal along (x, y, z) = (0.17, 0.43, 0.88). With that normal, e₃₁,f is +1.05 C/m² for a stretch along (x, y, z) = (0.84, 0.40, −0.36), against +0.33 for one across that. Of the +1.05, +0.25 comes from the electrons with the atoms held, and +0.80 from the atoms' shifts, which follow the vibration at 298 cm⁻¹ (75% O, 12% Mg and 10% V, by kinetic energy). The harvesting figure e₃₁,f²/ε is up to 6.0 GPa, with the normal along (x, y, z) = (0.18, 0.41, 0.90), where e₃₁,f is 1.04 C/m² in size and the film's relative permittivity is 20.4.", "In size, the largest longitudinal d is 3.9 pC/N, along (x, y, z) = (0.19, 0.53, 0.83). The largest voltage coefficient g of a plate with electrodes on its faces, which is d over the free crystal's permittivity, both along its normal, is 21.1 mV m/N, along (x, y, z) = (0.17, 0.49, 0.85). The largest shear coefficient of any cut is 6.3 pC/N in size, with the field along (x, y, z) = (0.63, 0.72, 0.28), and the shear in a plane that contains the field. The hydrostatic coefficient, which is the polarisation that an equal pressure on all sides gives, is 0.9 pC/N in size.", "For comparison, the crystal was relaxed again and calculated wholly in PBEsol, with a U of 2.4 eV on V and 6.2 eV on W. Its volume there is the same. Its gap on the k-mesh is then 1.09 eV. That gives a largest longitudinal e of 0.60 C/m² and d of 3.7 pC/N. That relaxation, and any run in PBEsol with phonons or Berry phases, count in this record's times, but not in its values.", "The remaining notes are on the crystal's structure and ground state.", "The lowest calculated mixture of competing phases rests on the fitted energy of W, with which that metal's compounds are usually off by 0.1 eV for each of its atoms, and seldom by over 0.3. Alloys and other metal-rich compounds of W are left out in r²SCAN+U, and one of them might lower the mixture."]}, "run_times": {"this_property": ["r²SCAN+U finite-difference Γ-point phonons with their ground state (10 atoms, 6×6×6 k-mesh, spin-polarised): 11 min on 16 vCPUs (Intel Xeon).", "r²SCAN+U single point with Berry-phase polarisation, 74 runs (10 atoms, spin-polarised): from 16 s to 2.0 min (both of those: 448 k-points) on 16 vCPUs, summing to 48 min.", "HSE06 single point (10 atoms, 100 k-points, spin-polarised): 7.4 min on 16 vCPUs (Intel Xeon).", "HSE06 DFPT permittivity and Born charges with their ground state (10 atoms, 100 k-points, further k-points of its own for the field's response, spin-polarised): 7.1 min on 32 vCPUs (Intel Xeon).", "PBEsol+U single point, 4 runs (10 atoms, spin-polarised): from 8 s (48 k-points, light settings) to 30 s (100 k-points) on 4 vCPUs, summing to 60 s.", "PBEsol+U search for the lowest filling of the orbitals, 2 runs (10 atoms, 3×3×3 k-mesh, spin-polarised, light settings): 9 to 71 s each on 4 vCPUs.", "PBEsol+U relaxation (10 atoms, 100 k-points, spin-polarised, 9 steps): 61 s on 4 vCPUs (AMD EPYC).", "PBEsol+U relaxation (10 atoms, 392 k-points, spin-polarised, 2 steps): 31 s on 16 vCPUs (AMD EPYC).", "PBEsol+U single point with band energies, 2 runs (10 atoms, 392 k-points, spin-polarised): 38 s (bands at 16 k-points) and 88 s (bands at 262 k-points) on 4 vCPUs (Intel Xeon).", "PBEsol+U DFPT Γ-point phonons, permittivity and Born charges with their ground state (10 atoms, 6×6×6 k-mesh, further k-points of its own for the field's response, spin-polarised): 80 s on 16 vCPUs (AMD EPYC).", "PBEsol+U single point with Berry-phase polarisation, 13 runs (10 atoms, 294 k-points, spin-polarised): 9 to 36 s each on 16 vCPUs, summing to 4.6 min.", "Together these used 24 vCPU-hours."]}}